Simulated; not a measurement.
{"formula": "Li3P", "space_group": "P6_3/mmc", "property": "point defect", "of": {"defect": "Zn on Li's site", "site": ["Li", "2b", 0, 0, 0.25]}, "method": {"name": "r²SCAN supercell at one k-point, searched from several starting structures in PBEsol, corrected for its size, and set against HSE06's band edges", "program": "VASP 6.6.1, with our DFT code for the band edges and the permittivity, and pydefect 0.10.1 for the correction"}, "notes": ["Charges from +1 to −1 were calculated, in a supercell of 64 atoms whose images lie 10.5 Å apart. There, at one mean-value k-point, away from Γ, VASP relaxed twelve defect structures with PBEsol, and then, with r²SCAN, the best at each charge that the defect held. A relaxation stops, often at its first step in the second functional, once it is predicted to gain under 4 meV more in the first or 8 meV in the second, and that gain is counted. One that runs out of steps may have up to 50 meV left. The size correction (after Kumagai and Oba) uses a static permittivity of 10.9 to 11.0 by axis. Of two sites it is on the one that is lowest at a charge of +1, by 0.23 eV in PBEsol. Its other charges were started only there, and on another site its levels may differ.", "Aligned by the mean electrostatic potential, HSE06's valence-band top lies 0.32 eV below r²SCAN's, and its conduction-band bottom 0.13 eV below r²SCAN's, whose gap is 1.11 eV with the supercell's settings. Unless it is said below, a deep level stays put while those edges move, so its depth changes by that edge's shift.", "Only the nearest neighbours are listed, so longer bonds may be left out."], "caution": "Some of these results are doubtful; see the notes after them.", "structure": {"cell": {"a": 4.229, "c": 7.557}, "sites": [["Li", "2b", 0, 0, 0.25], ["Li", "4f", "1/3", "2/3", 0.5843], ["P", "2c", "1/3", "2/3", 0.25]], "relaxed_in": "r²SCAN", "starting_structure": "a measured one from the Crystallography Open Database"}, "values": {"host_band_gap_eV": 1.3, "stable_charges": [1, 0], "transition_levels": [{"charges": "+1/0", "above_valence_band_eV": 1.27, "below_conduction_band_eV": 0.04, "kind": "shallow donor"}], "formation_energy_with_fermi_level_at_valence_band_top_eV": {"+1": -0.82, "0": 0.44, "-1": 2.28}, "formation_energy_with_fermi_level_in_mid_gap_eV": -0.17, "growth_for_these_energies": {"favours_the_defect": "most", "chemical_potentials_from_elements_at_0_K_eV": {"Zn": -0.04, "Li": -0.63}, "in_equilibrium_with": ["solid Li₂Zn₁₁ (structure by analogy)", "solid LiZnP from the Materials Project"]}}, "ground_state": {"method": "r²SCAN", "program": "our DFT code", "energy_above_hull_meV_per_atom": 0, "magnetic_order": "none"}, "notes_on_the_results": {"notes": ["The level (+1/0) is shallow: no deeper state of its electron was found by a search that began in PBEsol, and a hydrogen-like model with a calculated band mass of 0.32 free-electron masses binds it by roughly 0.036 eV. No negative state was found to be stable in the gap (though the crossing (+1/−1) lies only 0.25 eV inside the conduction band).", "At a charge of +1, it has 3 P at 2.36 Å and 6 Li at 2.78 Å, where Li had 3 P at 2.44 Å and 6 Li at 2.74 Å.", "At a charge of −1 it or the atoms near it can rearrange, but the best such structure that was found misses being stable by 0.54 eV where it comes nearest: it has 3 P at 2.54 Å and 10 Li at 2.55 to 3.01 Å, where Li had 3 P at 2.44 Å and 6 Li at 2.74 Å, and lies 0.7 Å off the site.", "At a charge of −1 the extra electrons spread widely from each of the search's usual starting structures that settled in PBEsol, whose conduction band lies too low. So four distorted starting structures were relaxed again at a k-point where that band lies 0.78 eV higher. The lowest structure that kept those electrons localised gave no such state back at the usual k-point, with its atoms held. A DX centre isn't ruled out.", "With the Fermi level less than 0.82 eV above the valence-band top its energy is below zero, so it would form until it had pushed the Fermi level back.", "The remaining notes are on the crystal's structure and ground state.", "Learned potentials relaxed some other structures of this formula and put them higher, and DFT didn't calculate them, so one may still be lower.", "At its size, the gap in r²SCAN is typically 20 to 40% too narrow, by our tests, and can be under half the real one."], "on_the_method": {"known_error": "Twenty donors' levels were 0.15 eV from measured ones on average, but the seven deeper than 0.1 eV were 0.4 off and the worst 1.4; formation energies were 0.5 eV off for Schottky and Frenkel pairs, nearly all in halides, and a like calculation of neutral oxygen vacancies was 0.8 eV off."}}, "run_times": {"this_property": ["Our DFT code, r²SCAN single point (8 atoms, 108 k-points): 4 s on 4 vCPUs (Intel Xeon).", "Our DFT code, HSE06 single point with band energies (8 atoms, 196 k-points, bands at 2 k-points): 25 s on 16 vCPUs (Intel Xeon).", "Our DFT code, r²SCAN single point with band energies (8 atoms, 196 k-points, bands at 4 k-points): 6 s on 4 vCPUs (Intel Xeon).", "Our DFT code, r²SCAN DFPT Γ-point phonons, permittivity and Born charges with their ground state (8 atoms, 196 k-points, further k-points of its own for the field's response): 17 s on 16 vCPUs (Intel Xeon).", "pydefect, finite-size charge corrections, 12 runs: 2 to 3 s each on 4 vCPUs (AMD EPYC), summing to 31 s.", "Its runs, timed or not, include those on the perfect crystal, and any on an element, but not those behind its hull of competing phases."]}}